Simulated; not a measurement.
{"formula": "NiCoP2O7", "space_group": "C2", "property": "relaxed structure and formation energy", "method": {"name": "r²SCAN+U (U = 2.4 eV on Ni and 2.3 eV on Co)", "program": "dft", "known_error": "On oxides and halides with a U in our tests, it missed measured formation enthalpies by 0.03 eV per atom and volumes by 1% on average. Its competing phases and elements may have used any of our builds. Put on one zero, their energies agreed within 0.13 meV per atom in nine of ten, but about one magnetic run in fifty ended in another state."}, "notes": ["A learned potential took the relaxation's first steps, and DFT finished it. No distortion of lower symmetry was looked for, except any that an order of spins or orbitals brings, so the crystal may be unstable against one.", "The hull is built from a list of measured and predicted phases of these elements, in the same method. Most of those were relaxed by a learned potential and then loosely by DFT, which in a few left the potential's cell as it was.", "The energies of the metals with a U, and of O₂, F₂ and Cl₂, each have a shift that is fitted to measured formation enthalpies.", "A label such as O1 counts that element's sites, in the structure's order.", "The formation energy is relative to Ni's fitted energy, Co's fitted energy, black P (measured enthalpies usually start from red P or else from white P, which lies higher) and O₂'s fitted energy.", "Our list of phases has no other structure of this formula, so none was compared.", "Its gap is called direct or indirect in the zone of the magnetic cell, which is twice as large as the crystal's primitive cell and folds its bands.", "In our tests on oxides, the gap in r²SCAN with a U missed measured ones by 0.5 eV on average, and was about as often too wide as too narrow.", "r²SCAN+U can choose the wrong magnetic order, or give one to a crystal that really has none."], "caution": "Some of these results are doubtful; see the notes after them.", "structure": {"cell": {"a": 6.482, "b": 8.319, "c": 4.476, "beta": 103.02}, "sites": [["Ni", "2a", 0, 0, 0], ["Co", "2a", 0, 0.3722, 0], ["P", "4c", 0.2176, 0.6813, 0.4059], ["O", "2b", 0, 0.6611, 0.5], ["O", "4c", 0.1223, 0.1854, 0.2865], ["O", "4c", 0.2175, 0.8362, 0.2264], ["O", "4c", 0.2354, 0.5313, 0.2165]], "relaxed_in": "r²SCAN+U (U = 2.4 eV on Ni and 2.3 eV on Co)", "before_relaxation": {"source": "a calculated one from the Open Quantum Materials Database", "space_group": "C2", "cell": {"a": 6.463, "b": 8.226, "c": 4.471, "beta": 103.43}, "sites": [["Ni", "2a", 0, 0, 0], ["Co", "2a", 0, 0.3788, 0], ["P", "4c", 0.2201, 0.6846, 0.4076], ["O", "2b", 0, 0.6709, 0.5], ["O", "4c", 0.1185, 0.1872, 0.2819], ["O", "4c", 0.2217, 0.8407, 0.224], ["O", "4c", 0.2357, 0.531, 0.2205]]}}, "values": {"formation_energy_eV_per_atom": -2.107, "energy_above_hull_meV_per_atom": 10, "band_gap_eV": 3.75, "gap_is_direct": false, "least_direct_gap_eV": 3.78, "density_g_per_cm3": 4.12, "volume_Å3_per_atom": 10.69, "magnetic_order": "antiferromagnetic", "kind_of_order_is_decided_in_this_method": true, "net_moment_μB_per_formula_unit": 0.0, "dimensions_of_bonding": 3, "is_polar": true, "nearest_neighbours_Å": {"P–O": 1.52, "Ni–O": 2.05, "Co–O": 2.06}, "neighbours": {"Ni": "6 O (2 at 2.05, 2 at 2.06 and 2 at 2.17 Å) [NiO₆ octahedron, angles 77 to 113°]", "Co": "6 O (2 at 2.06, 2 at 2.09 and 2 at 2.30 Å)", "P": "4 O (1 at 1.52, 2 at 1.53 and 1 at 1.57 Å)", "O1": "2 P at 1.57 Å (168° apart)", "O2, O3 and O4": "1 P at 1.52 to 1.53 Å, 1 Ni at 2.05 to 2.17 Å and 1 Co at 2.06 to 2.30 Å"}, "shortest_distances_of_other_pairs_Å": {"Ni–Co": 3.1}, "lowest_mixture_of_other_formulas": [{"formula": "Co2P2O7", "space_group": "P2_1/c", "share_of_atoms": 0.5, "formation_energy_eV_per_atom": -2.133, "structure_is_from": "the Materials Project"}, {"formula": "Ni2P2O7", "space_group": "P2_1/c", "share_of_atoms": 0.5, "formation_energy_eV_per_atom": -2.1, "structure_is_from": "the Materials Project"}], "energy_above_that_mixture_meV_per_atom": 10}, "notes_on_the_results": {"notes": ["Through its 6 O, Ni shares edges with 3 Co, and corners with 6 P. Through its 6 O, Co shares edges with 3 Ni, and corners with 6 P. Through its 4 O, P shares corners with 3 Ni, 3 Co and 1 P (P–O–P 168°).", "The relaxed crystal is itself among the listed phases, one from OQMD.", "Occupations of the d shells' natural orbitals, out of 1 for each spin, with U = 2.3 eV on Co and 2.4 eV on Ni: Ni, majority 1.00 × 5 and minority 1.00 × 3, 0.12, 0.10; Co, majority 1.00 × 4, 0.99 and minority 1.00, 0.99, 0.11, 0.07, 0.03.", "The electrons with a U may settle in several states, and this is the lowest that a search found in this cell."]}, "run_times": {"relaxation_and_ground_state": ["The learned potential PET-OMat, first guess at the structure, which DFT may not use (11 atoms): 9 s on 4 vCPUs (Intel Xeon).", "r²SCAN+U single point, 17 runs: from 9 s (11 atoms, 80 k-points, light settings) to 47 s (11 atoms, 80 k-points, spin-polarised) on 4 vCPUs (AMD EPYC), summing to 6.3 min.", "r²SCAN+U single point, 7 runs (spin-polarised): from 14 s (22 atoms, 48 k-points, light settings) to 29 s (22 atoms, 162 k-points) on 16 vCPUs (AMD EPYC), summing to 2.1 min.", "r²SCAN+U search for the lowest filling of the orbitals, 2 runs (spin-polarised, light settings): 52 s (22 atoms, 12 k-points) and 2.0 min (11 atoms, 24 k-points) on 4 vCPUs (AMD EPYC).", "r²SCAN+U relaxation (11 atoms, 80 k-points, spin-polarised, 6 steps): 18 s on 16 vCPUs (AMD EPYC).", "r²SCAN+U single point with band energies, 3 runs (22 atoms, 162 k-points, spin-polarised): from 17 s (bands at 10 k-points) to 68 s (bands at 109 k-points) on 16 vCPUs (AMD EPYC), summing to 1.8 min.", "Together these used 1.7 vCPU-hours."]}}